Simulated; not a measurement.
{"step": "H in the O vacancy → the vacancy + H on a nearby anion, in a cell of charge +1", "site": "a vacancy of O", "place": "1.3 Å into the amorphous Y₂O₃ from interface 1, amorphous Y₂O₃ under amorphous SiO₂", "stack": "amorphous Y₂O₃ on amorphous SiO₂", "series": ["the reactions of one O vacancy (at O178, a vacancy of O) in a stack of amorphous Y₂O₃ on amorphous SiO₂, by the reagent"], "model": "The clean cell has 205 atoms and is 11.0 × 11.0 Å in the plane. It repeats 12 Å of amorphous Y₂O₃ and 13 Å of amorphous SiO₂, with no vacuum. The periodic stack has 12 Å of amorphous Y₂O₃ and 13 Å of amorphous SiO₂, with two abrupt interfaces and no hydrogen. Both glasses were melted and quenched together, with walls to keep their cations from mixing, on the learned potential NEP89, and then annealed on the learned potential PET-MAD, while a restraint kept the layers from polarising along the normal. This one was chosen from 8 that r²SCAN relaxed, by their energies, gaps, built-in fields and odd coordinations. r²SCAN aged it by keeping whichever of 770 local disturbances lowered it, and relaxed its atoms and its period at a fixed area. The disorder of so small a cell leaves a built-in field of about 0.5 V/nm in the amorphous Y₂O₃, in r²SCAN. It is one model of many possible local structures.", "method": "Plane-wave PAW DFT in our DFT code, with waves that fade out about a cutoff of 510 eV and end at 561, the one k-point (¼, ¼, ¼) and 0.01 eV of Gaussian smearing. A model of springs sketched routes for this step, with its possible partners and the sides from which they meet. A learned potential followed those, and proposed 3 routes. The meta-GGA r²SCAN took a single point at each one's top, and relaxed the ends of the lowest 2, with all atoms free in a fixed lattice. It ran a climbing-image nudged elastic band of five inner images on 1 of them. The screened hybrid HSE06 then relaxed that route's ends and band again. The values in the double range-separated hybrid HISS are single points on HSE06's structures. A charge's periodic images are removed by this study's own solution of Komsa and Pasquarello's model for layered dielectrics. A band edge is the bulk's in the same functional, lined up by the potential in its layer. Every functional's start, top and end were solved with a search for lower electronic states. This is one step at one site of one model, and another mechanism can be lower. The energies have no vibrations, tunnelling or temperature.", "known_errors": "Against 10 measured activation energies of H₂'s reaction with dangling bonds and of the H's loss, with zero-point terms, HSE06 was 0.35 eV off on average (16% of their size). That missed our marks, but beat predicting no change between like cases. The others' mean misses were: HISS 0.36 eV (17%), r²SCAN 0.39 eV (18%). At the Si and Ge of a channel, its barriers counted from H₂ in the gas were on average 0.33 eV too low (21%), and its energies to free an H atom 0.48 eV too high (18%). Some of the measured barriers count from H₂ dissolved in the oxide, which could move that first error by 0.1 eV (6%) either way. Those are all in Si, SiGe, SiC or SiO₂, and no other material's, passivant's or step's energy was checked. In 162 cases drawn at random, a wider search from another seed found a top over 0.1 eV lower in r²SCAN for 11, by up to 1.05 eV (65% of its barrier). In 124 cases, VASP's r²SCAN barrier on the same structures differed by 0.01 eV on average (0.9%).", "conventions": "The reaction energy is the end's less the start's. Each is this route's own local minimum, with the reactants or the products side by side, and their lowest form can lie well under it. Atoms keep their numbers in the clean stack, but for added ones and the site's own H, which follow those, and z runs across the layers. Each near atom is given in one periodic image, so a bond may cross the cell's edge. An IAO charge is an atom's charge in our DFT code's intrinsic atomic orbitals. This thin cell's gap is wider than the bulk's, so it can hold a carrier on atoms that it would leave in a thick layer.", "bonds_in_HSE06": {"broken": ["Y5–H206", "Y22–H206", "Y38–H206"], "formed": ["O69–H206"]}, "barrier_eV": {"HSE06": 2.73, "HISS": 2.96, "r²SCAN": 2.75}, "reverse_barrier_eV": {"HSE06": 0.13, "HISS": 0.21, "r²SCAN": 0.07}, "reaction_energy_eV": {"HSE06": 2.6, "HISS": 2.75, "r²SCAN": 2.68}, "agreement_of_the_functionals": {"spread_of_the_barrier": "0.23 eV, or 8% of HSE06's barrier", "all_give_the_reaction_energy_one_sign": true}, "paths": {"HSE06": {"distance_along_it_angstrom": [0.0, 0.38, 0.86, 1.3, 1.78, 2.32, 2.81], "uncorrected_energy_eV": [0.0, 0.09, 0.62, 1.68, 2.72, 2.64, 2.6], "lengths_angstrom": {"Y5–H206": [2.36, 2.6, 3.07, 3.44, 3.77, 4.19, 4.49], "Y18–H206": [2.32, 2.24, 2.15, 2.12, 2.19, 2.37, 2.48], "Y22–H206": [2.4, 2.32, 2.28, 2.4, 2.64, 2.72, 2.77], "Y38–H206": [2.3, 2.24, 2.16, 2.12, 2.17, 2.43, 2.63], "O69–H206": [2.56, 2.46, 2.15, 1.71, 1.13, 0.99, 0.98]}}, "r²SCAN": {"distance_along_it_angstrom": [0.0, 0.45, 0.93, 1.43, 1.87, 2.23, 2.76], "uncorrected_energy_eV": [0.0, 0.13, 0.74, 2.05, 2.75, 2.73, 2.69], "lengths_angstrom": {"Y5–H206": [2.36, 2.66, 3.13, 3.54, 3.87, 4.14, 4.5], "Y18–H206": [2.32, 2.24, 2.15, 2.13, 2.22, 2.34, 2.48], "Y22–H206": [2.4, 2.32, 2.29, 2.46, 2.67, 2.71, 2.78], "Y38–H206": [2.29, 2.23, 2.15, 2.13, 2.22, 2.39, 2.63], "O69–H206": [2.57, 2.44, 2.1, 1.58, 1.09, 1.0, 0.98]}}}, "hydrogen's_vibrations_in_r²SCAN": {"moving_atoms_with_all_others_held": ["H206"], "harmonic_modes_per_cm": {"start": [879, 1038, 1111], "top": [400, 1367, 1649], "end": [709, 925, 3271]}, "note": "The top's unstable mode needs atoms that are held here, so it isn't among these, and the top's zero-point term keeps a mode too many.", "zero_point_energy_to_add_eV": {"barrier": {"H": 0.024, "D": 0.017}, "reverse_barrier": {"H": -0.092, "D": -0.065}, "reaction_energy": {"H": 0.116, "D": 0.082}}}, "rates": {"about": "Estimates as (kT/h) exp(−barrier/kT), with any zero-point term above, and with no entropy or tunnelling. They are for atoms that already lie as at that end, so the supply of a reactant isn't in them. A barrier under 0.15 eV has none, nor has a path with no top between its ends, or an end that is held or that lies over a dip. The isotope ratio is from the harmonic partition functions of the modes above. An error of 0.1 eV is a factor of 18 at 125 °C, and of 6 at 400 °C.", "forward at 125 °C": {"log10_per_second": {"HSE06": -21.9, "HISS": -24.9, "r²SCAN": -22.2}, "spread_in_decades": 3.0, "rate_over_that_with_D_for_every_moving_H": 0.8}, "forward at 400 °C": {"log10_per_second": {"HSE06": -7.5, "HISS": -9.2, "r²SCAN": -7.6}, "spread_in_decades": 1.7, "rate_over_that_with_D_for_every_moving_H": 0.9}}, "electrons_in_HSE06": {"gap of amorphous Y₂O₃, eV": 5.15, "start": {"iao_charges": {"H206": -0.31, "Y22": 1.25, "Y38": 1.28, "Y5": 1.31, "Y18": 1.25, "O69": -0.79}, "localised orbitals over the valence edge of amorphous Y₂O₃": [{"eV": 5.28, "spin": "both", "filling": 0.0, "largest_shares": {"Y18": 0.1, "Y38": 0.09, "Y22": 0.08, "H206": 0.08}}]}, "top": {"iao_charges": {"H206": 0.17, "Y22": 1.1, "Y38": 1.19, "Y5": 1.25, "Y18": 1.11, "O69": -0.79}, "localised orbitals over the valence edge of amorphous Y₂O₃": [{"eV": 2.81, "spin": "both", "filling": 1.0, "largest_shares": {"H206": 0.32, "O69": 0.11, "Y22": 0.09, "Y18": 0.09}}, {"eV": 5.43, "spin": "both", "filling": 0.0, "largest_shares": {"Y22": 0.1, "Y18": 0.07, "Y5": 0.07, "Y38": 0.07}}]}, "end": {"iao_charges": {"H206": 0.35, "Y22": 1.03, "Y38": 1.16, "Y5": 1.21, "Y18": 1.08, "O69": -0.75}, "localised orbitals over the valence edge of amorphous Y₂O₃": [{"eV": 3.29, "spin": "both", "filling": 1.0, "largest_shares": {"Y38": 0.17, "Y18": 0.17, "Y22": 0.15, "Y5": 0.13}}, {"eV": 5.4, "spin": "both", "filling": 0.0, "largest_shares": {"Y22": 0.13, "Y5": 0.1, "Y18": 0.07, "Y38": 0.07}}]}}, "ends_in_HSE06": {"start": [{"atom": "H206", "bonds_angstrom": {"Y38": 2.297, "Y18": 2.32, "Y5": 2.365, "Y22": 2.397}, "bond_angles_degrees": [96.6, 99.3, 101.3, 109.7, 122.2, 129.2]}, {"atom": "Y22", "bonds_angstrom": {"O87": 2.075, "O198": 2.297, "O88": 2.316, "H206": 2.397, "O168": 2.463, "O95": 2.512}}, {"atom": "Y38", "bonds_angstrom": {"O69": 2.179, "O144": 2.216, "O92": 2.294, "H206": 2.297, "O189": 2.36, "O149": 2.377}}, {"atom": "Y5", "bonds_angstrom": {"O95": 2.161, "O155": 2.239, "O99": 2.31, "O180": 2.341, "H206": 2.365, "O189": 2.444, "O57": 2.933}}, {"atom": "Y18", "bonds_angstrom": {"O87": 2.105, "O68": 2.261, "O69": 2.305, "H206": 2.32, "O164": 2.409, "O45": 2.483, "O99": 2.685, "O171": 2.851}}, {"atom": "O69", "bonds_angstrom": {"Y38": 2.179, "Y18": 2.305, "Y17": 2.353, "Y14": 2.38}, "bond_angles_degrees": [89.2, 95.4, 97.9, 103.4, 138.9, 142.0]}], "end": [{"atom": "H206", "bonds_angstrom": {"O69": 0.978, "Y18": 2.475}, "bond_angles_degrees": [81.5]}, {"atom": "Y22", "bonds_angstrom": {"O87": 2.11, "O88": 2.321, "O198": 2.322, "O95": 2.44, "O168": 2.688}}, {"atom": "Y38", "bonds_angstrom": {"O144": 2.298, "O149": 2.301, "O92": 2.316, "O189": 2.334, "O69": 2.346}}, {"atom": "Y5", "bonds_angstrom": {"O95": 2.189, "O155": 2.277, "O99": 2.308, "O189": 2.409, "O180": 2.41}}, {"atom": "Y18", "bonds_angstrom": {"O87": 2.113, "O68": 2.374, "O164": 2.406, "O45": 2.409, "H206": 2.475, "O99": 2.593, "O171": 2.751}}, {"atom": "O69", "bonds_angstrom": {"H206": 0.978, "Y38": 2.346, "Y14": 2.442, "Y17": 2.459}, "bond_angles_degrees": [79.2, 95.4, 97.2, 99.5, 128.2, 135.4]}]}, "near_atoms_in_HSE06_angstrom": {"start": {"H206": [-1.3, 0.59, 0.32], "O69": [1.11, -0.29, 0.37], "Y38": [0.59, 1.77, 0.86], "Y18": [-0.69, -1.49, 1.15], "O198": [0.09, 0.33, -2.46], "O87": [-1.5, -1.87, -0.76], "Y22": [-2.05, -0.18, -1.82], "Y14": [2.28, 0.25, -1.63], "O68": [0.7, -3.05, 0.29], "O144": [2.58, 2.02, -0.08], "O149": [0.08, 3.12, -1.02], "O164": [1.05, -1.66, 2.8], "Y17": [2.54, -1.99, 1.13], "O189": [-1.19, 2.36, 2.31], "O99": [-3.16, -0.52, 1.58], "Y7": [0.27, -2.99, -2.03], "O95": [-3.08, 1.98, -1.04], "Y5": [-3.22, 1.74, 1.1], "O201": [2.11, -1.84, -2.56], "O92": [2.12, 1.92, 2.57], "O146": [3.82, -1.25, -0.47], "O171": [-1.95, -1.33, 3.71], "O45": [-2.04, -3.55, 1.48], "Y34": [2.26, 3.82, -1.17], "Si120": [-3.42, -1.14, 3.06], "Si103": [-1.55, 3.92, 2.45], "Y16": [-0.4, -4.87, 0.67]}, "top, those over 0.1 Å from the start": {"H206": [0.0, 0.0, 0.0], "O69": [1.08, -0.26, 0.23], "Y38": [0.54, 1.91, 0.88], "Y18": [-0.8, -1.6, 1.25], "Y22": [-1.99, -0.17, -1.73], "Y14": [2.33, 0.29, -1.71]}, "end, those over 0.1 Å from the start": {"H206": [0.45, -0.4, -0.54], "O69": [1.11, -0.33, 0.18], "Y38": [0.48, 1.84, 0.83], "Y18": [-0.83, -1.54, 1.25], "Y22": [-2.04, -0.1, -1.72], "Y14": [2.46, 0.32, -1.75], "Y17": [2.55, -2.09, 1.11], "O99": [-3.22, -0.61, 1.6], "Y5": [-3.17, 1.65, 1.14], "O92": [2.05, 1.85, 2.53], "Si120": [-3.51, -1.21, 3.08]}}, "run_times": ["r²SCAN relaxation in our DFT code (205 atoms): 38 s on 16 vCPUs (AMD EPYC).", "r²SCAN single point with a search for lower states in our DFT code, 4 runs (205 atoms): 169 to 759 s each on 16 vCPUs (AMD EPYC, AMD EPYC 9R45, Intel Xeon, Intel Xeon Platinum 8488C).", "sketches of the reaction's routes from a model of springs: 3 s on 2 vCPUs (Intel Xeon).", "searches for saddles and their ends with a learned potential, and not DFT (205 atoms): 24 s on one shared H100.", "r²SCAN single point in our DFT code, 3 runs (205 atoms): 37 to 56 s each on 16 vCPUs (AMD EPYC, Intel Xeon).", "r²SCAN relaxation of a reaction's end in our DFT code, 4 runs (205 atoms): 73 to 243 s each on 16 vCPUs (AMD EPYC, AMD EPYC 9755, Intel Xeon).", "r²SCAN elastic band in our DFT code (205 atoms): 1,024 s on 16 vCPUs (AMD EPYC 9755).", "HSE06 relaxation in our DFT code (205 atoms): 310 s on 16 vCPUs (AMD EPYC).", "HSE06 single point with a search for lower states in our DFT code (205 atoms): 32 s on one H200.", "HSE06 relaxation of a reaction's end in our DFT code, 2 runs (205 atoms): 267 to 275 s each on 16 vCPUs (AMD EPYC, Intel Xeon).", "HSE06 elastic band in our DFT code (205 atoms): 3,238 s on 32 vCPUs (AMD EPYC 9755).", "HSE06 single point with a search for lower states in our DFT code, 3 runs (205 atoms): 33 to 40 s each on one H100.", "HISS single point with a search for lower states in our DFT code, 3 runs (205 atoms): 49 to 57 s each on one H100.", "HISS single point with a search for lower states in our DFT code (205 atoms): 56 s on one H200.", "r²SCAN displacements of hydrogen in our DFT code, 3 runs (205 atoms): 104 to 236 s each on 16 vCPUs (AMD EPYC 9755, AMD EPYC 9R45, Intel Xeon 6975P-C)."]}